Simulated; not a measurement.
{"material": "Rh₂Ge on GaN(000-1)", "family": "contacts to nitride semiconductors", "design": {"semiconductor": "GaN", "face": "(000-1)", "contact": "Rh2Ge"}, "name": "Rh₂Ge on GaN(000-1)", "semiconductor": "GaN", "semiconductor_face": "(000-1)", "contact": "Rh2Ge", "contact_structure": "Co₂Si type", "contact_space_group": "Pnma", "spin": "none, so any magnetic order is left out", "terminating_element": null, "segregated_element": null, "method": "Periodic cells of alternating semiconductor and contact, each with two interfaces and its own orientation of the contact, which takes the strain. The learned potential PET-MAD chose each cell's endings and arrangement. Our DFT code then relaxed all but the semiconductor's middle in r²SCAN (PAW, 480 eV). A barrier joins r²SCAN's Fermi level to the bulk's HSE06 band edges through the electrostatic potential in that middle, with spin–orbit coupling in the valence edge. It is the named face's, and the interface energy is the mean of that face's and the opposite one's. The interface energy is against the bulk semiconductor and the strained contact, whose strain energy is the learned potential's, at the chemical potentials given, which are in the middle of any range that is left free, and against the pure element for any added atoms. That with no reservoir has each cell at the potentials that favour it least, of those that the two crystals allow. A relaxation has settled once its forces are under 0.12 eV/Å and the next step promises under 0.03 eV, or once they are under 0.35 eV/Å and two steps have gained under 0.03 eV.", "check_against_measurements": {"summary": "This method failed its comparison with measurements on such contacts. Against published electron barriers of 13 contacts on GaN and AlN, it was 1.16 eV off (root mean square), though studies of n-type and p-type layers differ by more than that among themselves. Within one study, the difference between two contacts was 1.00 eV off, which is worse than the 0.42 eV of predicting none. AlGaN₂, BN, most compounds and interface energies are unchecked. That comparison came before the search was made to favour stoichiometric faces, and a rerun of most of its cases was still worse than predicting none. The calculated gaps of GaN and AlN are 3.15 and 5.61 eV, against a measured 3.43 (Liu et al., MRS Proceedings) and 6.02 (Physical Review B 82, 075208, 2010). So these values are this method's, and aren't known to be a real contact's.", "properties": {}}, "notes": ["on this polar face the barrier is rough, as the potential's slope in the semiconductor's middle is followed in a straight line to the face", "every interface is clean and at 0 K; the search lets the outer 3 to 4 Å of each crystal mix, which for a reactive metal can take up most or all of the contact, as that may be only 11 Å thick", "the search is short and can miss the lowest arrangement, and the barriers have no image lowering or band bending", "the k-mesh is shifted to leave out the zone's centre, so states at a band's very edge aren't sampled; a negative barrier means that the Fermi level lies in the band, and its size is rough", "VASP supplied the band edges' small steps from the k-mesh to the true extrema, and the spin–orbit shift", "in choosing the cells, any more or less N than a stoichiometric face has was priced at whichever end of the semiconductor's range of chemical potentials favours it least", "the search could add or remove outer atoms, so the element that meets the contact needn't be the one that usually ends this face"], "electron_barrier_eV": 1.52, "hole_barrier_eV": 1.63, "hse06_band_gap_eV": 3.15, "interface_energy_J_per_m2": 1.79, "interface_energy_with_no_reservoir_J_per_m2": 2.05, "values_are": "means over the cells", "cells_without_a_result": 0, "barrier_standard_error_eV": 0.19, "barrier_standard_error_is": "from the 0.27 eV by which such a contact's cells usually scatter", "chemical_potentials_against_the_elements_eV": {"Ga": -0.65, "N": -0.65, "Rh": -0.35, "Ge": -0.7}, "cells": [{"contact_face": "(100)", "contact_strains_percent": [5.2, -3.6], "area_angstrom2": 61.6, "formula": "Ga63Ge21N62Rh35", "electron_barrier_eV": 1.46, "hole_barrier_eV": 1.69, "interface_energy_J_per_m2": 1.76, "rough_electron_barrier_at_the_opposite_face_eV": 0.27, "k_mesh": [4, 4, 1], "largest_force_eV_per_angstrom": 0.086, "relaxation_settled": true, "thickest_mixed_layer_angstrom": 0.0, "contact_atoms": 56, "contact_atoms_over_3.6_angstrom_from_the_semiconductors": 35, "structure_from_the_learned_potential": {"lattice_angstrom": [[6.377, 5.523, 0.0], [-7.971, 2.761, 0.0], [1.867, 1.528, 36.877]], "species": ["Ge", "Ge", "Rh", "Rh", "Rh", "Rh", "Rh", "Rh", "Rh", "Rh", "Ge", "Ge", "Ge", "Ge", "Rh", "Rh", "Ga", "Ga", "Ga", "Ga", "Ga", "Ga", "Ga", "N", "N", "N", "N", "N", "N", "Ga", "Ga", "Ga", "Ga", "Ga", "Ga", "N", "Ga", "N", "N", "N", "N", "N", "N", "Ga", "Ga", "Ga", "Ga", "Ga", "Ga", "Ga", "N", "N", "N", "N", "N", "N", "N", "Ga", "Ga", "Ga", "Ga", "Ga", "Ga", "Ga", "N", "N", "N", "N", "N", "N", "N", "Ga", "Ga", "Ga", "Ga", "Ga", "Ga", "Ga", "N", "N", "N", "N", "N", "N", "N", "Ga", "Ga", "Ga", "Ga", "Ga", "Ga", "Ga", "N", "N", "N", "N", "N", "N", "N", "Ga", "Ga", "Ga", "Ga", "Ga", "Ga", "Ga", "N", "N", "N", "N", "N", "N", "N", "Ga", "Ga", "Ga", "Ga", "Ga", "Ga", "Ga", "N", "N", "N", "N", "N", "N", "N", "Ga", "Ga", "Ga", "Ga", "Ga", "Ga", "Ga", "N", "N", "N", "N", "N", "N", "N", "Ge", "Ge", "Ge", "Ge", "Rh", "Rh", "Rh", "Ge", "Rh", "Rh", "Rh", "Rh", "Rh", "Rh", "Ge", "Ge", "Ge", "Ge", "Rh", "Rh", "Rh", "Rh", "Rh", "Rh", "Rh", "Rh", "Ge", "Ge", "Ge", "Ge", "Rh", "Rh", "Rh", "Rh", "Rh", "Rh", "Rh", "Rh", "Ge", "Ge"], "cartesian_positions_angstrom": [[-3.413, 3.989, -15.614], [-0.265, 6.716, -15.665], [2.978, 3.144, -15.58], [-0.159, 0.3, -15.429], [1.16, 5.012, -14.565], [-1.972, 2.303, -14.48], [-5.511, 3.442, -14.292], [-2.518, 5.964, -14.291], [3.685, 5.134, -13.36], [0.571, 2.51, -13.202], [-4.143, 1.564, -13.36], [-0.94, 4.427, -13.246], [3.044, 2.805, -13.129], [-0.381, 0.275, -13.076], [-0.213, 6.817, -12.912], [-3.261, 3.776, -12.366], [-4.91, 2.661, -10.926], [-1.455, 2.699, -11.001], [3.241, 5.501, -10.875], [1.545, 2.739, -10.802], [-3.223, 5.553, -10.758], [-0.013, 5.556, -10.745], [-1.523, 8.204, -10.639], [-1.55, 0.927, -10.123], [1.644, 6.42, -10.089], [-0.02, 3.704, -10.087], [3.16, 3.667, -10.074], [-6.343, 3.668, -10.047], [-1.65, 6.383, -9.991], [1.615, 6.423, -8.149], [0.001, 3.693, -8.145], [3.161, 3.69, -8.137], [-1.592, 0.919, -8.167], [-6.37, 3.688, -8.115], [-1.595, 6.434, -8.066], [-1.58, 2.752, -7.479], [-3.192, 3.674, -7.722], [-3.212, 5.529, -7.457], [-0.002, 0.006, -7.483], [-4.792, 2.738, -7.467], [0.012, 5.524, -7.476], [3.206, 5.523, -7.49], [1.583, 2.762, -7.482], [-4.811, 2.74, -5.466], [-3.195, 5.552, -5.458], [-1.563, 2.742, -5.473], [0.006, 5.516, -5.518], [-0.002, 0.005, -5.52], [1.597, 2.764, -5.522], [3.192, 5.527, -5.528], [-6.384, 3.686, -4.882], [3.179, 3.691, -4.879], [-3.188, 3.676, -4.911], [-1.586, 6.446, -4.885], [-1.594, 0.912, -4.879], [0.007, 3.681, -4.879], [1.596, 6.431, -4.879], [-6.377, 3.682, -2.917], [3.188, 3.682, -2.917], [-3.188, 3.682, -2.917], [-1.594, 6.443, -2.917], [-1.594, 0.92, -2.917], [0.0, 3.682, -2.917], [1.594, 6.443, -2.917], [-4.783, 2.761, -2.277], [-3.188, 5.522, -2.277], [-1.594, 2.761, -2.277], [0.0, 5.522, -2.277], [0.0, 0.0, -2.277], [1.594, 2.761, -2.277], [3.188, 5.522, -2.277], [-4.783, 2.761, -0.32], [-3.188, 5.522, -0.32], [-1.594, 2.761, -0.32], [0.0, 5.522, -0.32], [0.0, 0.0, -0.32], [1.594, 2.761, -0.32], [3.188, 5.522, -0.32], [-6.377, 3.682, 0.32], [3.188, 3.682, 0.32], [-3.188, 3.682, 0.32], [-1.594, 6.443, 0.32], [-1.594, 0.92, 0.32], [0.0, 3.682, 0.32], [1.594, 6.443, 0.32], [-6.377, 3.682, 2.277], [3.188, 3.682, 2.277], [-3.188, 3.682, 2.277], [-1.594, 6.443, 2.277], [-1.594, 0.92, 2.277], [0.0, 3.682, 2.277], [1.594, 6.443, 2.277], [-4.783, 2.761, 2.917], [-3.188, 5.522, 2.917], [-1.594, 2.761, 2.917], [0.0, 5.522, 2.917], [0.0, 0.0, 2.917], [1.594, 2.761, 2.917], [3.188, 5.522, 2.917], [-4.781, 2.763, 4.866], [-3.188, 5.525, 4.865], [-1.599, 2.761, 4.867], [0.002, 5.531, 4.866], [-0.001, 0.002, 4.863], [1.6, 2.761, 4.867], [3.192, 5.528, 4.866], [-6.378, 3.676, 5.51], [3.193, 3.69, 5.509], [-3.192, 3.686, 5.516], [-1.598, 6.447, 5.507], [-1.591, 0.919, 5.518], [-0.001, 3.684, 5.481], [1.6, 6.447, 5.516], [-0.004, 3.686, 7.415], [-1.604, 6.453, 7.454], [3.201, 3.703, 7.455], [-6.381, 3.659, 7.458], [-3.194, 3.69, 7.47], [1.603, 6.454, 7.469], [-1.587, 0.916, 7.473], [1.599, 2.758, 8.027], [-0.006, 5.523, 8.052], [-1.587, 2.767, 8.074], [-3.194, 5.532, 8.119], [-4.783, 2.768, 8.14], [-1.594, 8.276, 8.147], [3.19, 5.536, 8.142], [1.585, 2.766, 9.931], [-0.051, 5.51, 9.98], [-1.546, 2.744, 10.014], [-3.166, 5.545, 10.078], [-4.787, 2.774, 10.102], [3.205, 5.59, 10.113], [-1.62, 8.246, 10.131], [0.045, 3.683, 10.602], [1.524, 6.44, 10.669], [3.168, 3.693, 10.653], [-3.157, 3.686, 10.657], [-6.388, 3.72, 10.688], [-1.571, 0.96, 10.733], [-1.587, 6.395, 10.752], [2.689, 3.709, 12.487], [1.026, 6.249, 12.552], [-2.679, 3.66, 12.546], [1.32, 1.318, 12.58], [0.328, 3.686, 12.659], [-1.262, 1.563, 12.821], [-1.351, 5.746, 12.922], [5.094, 4.717, 13.391], [-4.718, 2.81, 13.59], [3.002, 5.741, 13.869], [-4.05, 5.441, 14.268], [-7.26, 2.645, 14.456], [-2.324, 3.254, 14.971], [0.698, 6.044, 15.19], [-0.755, 1.556, 15.473], [2.292, 4.196, 15.617], [-4.728, 2.84, 15.958], [-1.631, 5.529, 15.61], [1.659, 1.92, 16.099], [4.85, 4.694, 16.037], [-3.302, 1.102, 16.769], [-0.165, 3.882, 16.829], [-3.594, 4.807, 17.065], [-0.528, 7.56, 17.134], [-0.67, 1.282, 17.916], [2.545, 4.066, 17.992], [-2.209, 3.129, 18.222], [0.936, 5.872, 18.146], [1.747, 1.75, 18.526], [4.944, 4.495, 18.518], [-4.624, 2.674, 18.722], [-1.439, 5.453, 18.826], [3.472, 6.223, 19.539], [0.266, 3.385, 19.604], [-4.085, 5.237, 19.825], [-7.219, 2.523, 19.824], [-2.394, 3.221, 20.726], [0.834, 5.957, 20.639], [-0.73, 1.456, 20.925], [2.431, 4.169, 21.025]]}, "structure_relaxed_in_r2scan": {"lattice_angstrom": [[6.377, 5.523, 0.0], [-7.971, 2.761, 0.0], [1.921, 1.528, 36.834]], "species": ["Ge", "Ge", "Rh", "Rh", "Rh", "Rh", "Rh", "Rh", "Rh", "Rh", "Ge", "Ge", "Ge", "Ge", "Rh", "Rh", "Ga", "Ga", "Ga", "Ga", "Ga", "Ga", "Ga", "N", "N", "N", "N", "N", "N", "Ga", "Ga", "Ga", "Ga", "Ga", "Ga", "N", "Ga", "N", "N", "N", "N", "N", "N", "Ga", "Ga", "Ga", "Ga", "Ga", "Ga", "Ga", "N", "N", "N", "N", "N", "N", "N", "Ga", "Ga", "Ga", "Ga", "Ga", "Ga", "Ga", "N", "N", "N", "N", "N", "N", "N", "Ga", "Ga", "Ga", "Ga", "Ga", "Ga", "Ga", "N", "N", "N", "N", "N", "N", "N", "Ga", "Ga", "Ga", "Ga", "Ga", "Ga", "Ga", "N", "N", "N", "N", "N", "N", "N", "Ga", "Ga", "Ga", "Ga", "Ga", "Ga", "Ga", "N", "N", "N", "N", "N", "N", "N", "Ga", "Ga", "Ga", "Ga", "Ga", "Ga", "Ga", "N", "N", "N", "N", "N", "N", "N", "Ga", "Ga", "Ga", "Ga", "Ga", "Ga", "Ga", "N", "N", "N", "N", "N", "N", "N", "Ge", "Ge", "Ge", "Ge", "Rh", "Rh", "Rh", "Ge", "Rh", "Rh", "Rh", "Rh", "Rh", "Rh", "Ge", "Ge", "Ge", "Ge", "Rh", "Rh", "Rh", "Rh", "Rh", "Rh", "Rh", "Rh", "Ge", "Ge", "Ge", "Ge", "Rh", "Rh", "Rh", "Rh", "Rh", "Rh", "Rh", "Rh", "Ge", "Ge"], "cartesian_positions_angstrom": [[-3.415, 3.981, -15.51], [-0.262, 6.699, -15.649], [2.954, 3.102, -15.582], [-0.182, 0.25, -15.404], [1.136, 5.017, -14.517], [-1.943, 2.322, -14.398], [-5.514, 3.464, -14.208], [-2.585, 5.973, -14.206], [3.663, 5.172, -13.361], [0.564, 2.522, -13.146], [-4.172, 1.557, -13.412], [-0.947, 4.449, -13.305], [3.022, 2.856, -13.132], [-0.426, 0.324, -13.077], [-0.266, 6.858, -12.893], [-3.269, 3.78, -12.354], [-4.952, 2.631, -10.986], [-1.395, 2.679, -11.084], [3.246, 5.498, -10.897], [1.551, 2.728, -10.795], [-3.216, 5.522, -10.742], [-0.013, 5.558, -10.755], [-1.518, 8.18, -10.675], [-1.54, 0.919, -10.132], [1.65, 6.408, -10.087], [-0.005, 3.711, -10.082], [3.164, 3.665, -10.067], [-6.349, 3.653, -10.041], [-1.649, 6.375, -9.971], [1.62, 6.421, -8.167], [0.004, 3.7, -8.162], [3.159, 3.694, -8.149], [-1.587, 0.916, -8.196], [-6.373, 3.688, -8.129], [-1.59, 6.44, -8.07], [-1.58, 2.754, -7.481], [-3.19, 3.677, -7.78], [-3.211, 5.53, -7.446], [-0.001, 0.01, -7.468], [-4.788, 2.74, -7.465], [0.017, 5.526, -7.462], [3.211, 5.526, -7.48], [1.583, 2.764, -7.471], [-4.804, 2.742, -5.483], [-3.197, 5.545, -5.47], [-1.569, 2.746, -5.492], [0.008, 5.518, -5.521], [-0.002, 0.006, -5.525], [1.595, 2.764, -5.528], [3.195, 5.527, -5.535], [-6.379, 3.685, -4.874], [3.18, 3.691, -4.871], [-3.187, 3.676, -4.892], [-1.588, 6.446, -4.876], [-1.593, 0.917, -4.871], [0.005, 3.68, -4.872], [1.598, 6.434, -4.871], [-6.377, 3.682, -2.917], [3.188, 3.682, -2.917], [-3.188, 3.682, -2.917], [-1.594, 6.443, -2.917], [-1.594, 0.92, -2.917], [0.0, 3.682, -2.917], [1.594, 6.443, -2.917], [-4.783, 2.761, -2.277], [-3.188, 5.522, -2.277], [-1.594, 2.761, -2.277], [0.0, 5.522, -2.277], [0.0, 0.0, -2.277], [1.594, 2.761, -2.277], [3.188, 5.522, -2.277], [-4.783, 2.761, -0.32], [-3.188, 5.522, -0.32], [-1.594, 2.761, -0.32], [0.0, 5.522, -0.32], [0.0, 0.0, -0.32], [1.594, 2.761, -0.32], [3.188, 5.522, -0.32], [-6.377, 3.682, 0.32], [3.188, 3.682, 0.32], [-3.188, 3.682, 0.32], [-1.594, 6.443, 0.32], [-1.594, 0.92, 0.32], [0.0, 3.682, 0.32], [1.594, 6.443, 0.32], [-6.377, 3.682, 2.277], [3.188, 3.682, 2.277], [-3.188, 3.682, 2.277], [-1.594, 6.443, 2.277], [-1.594, 0.92, 2.277], [0.0, 3.682, 2.277], [1.594, 6.443, 2.277], [-4.783, 2.761, 2.917], [-3.188, 5.522, 2.917], [-1.594, 2.761, 2.917], [0.0, 5.522, 2.917], [0.0, 0.0, 2.917], [1.594, 2.761, 2.917], [3.188, 5.522, 2.917], [-4.784, 2.763, 4.876], [-3.192, 5.525, 4.875], [-1.603, 2.761, 4.878], [-0.0, 5.531, 4.877], [-0.006, 0.002, 4.875], [1.596, 2.76, 4.877], [3.188, 5.529, 4.876], [-6.38, 3.677, 5.503], [3.188, 3.69, 5.501], [-3.196, 3.687, 5.51], [-1.601, 6.447, 5.499], [-1.596, 0.921, 5.512], [-0.003, 3.684, 5.475], [1.596, 6.45, 5.511], [-0.01, 3.687, 7.422], [-1.611, 6.453, 7.46], [3.194, 3.704, 7.462], [-6.384, 3.661, 7.465], [-3.202, 3.692, 7.478], [1.596, 6.458, 7.48], [-1.594, 0.919, 7.483], [1.593, 2.761, 8.021], [-0.01, 5.524, 8.039], [-1.594, 2.773, 8.063], [-3.202, 5.534, 8.108], [-4.788, 2.773, 8.138], [-1.598, 8.278, 8.126], [3.182, 5.537, 8.131], [1.57, 2.767, 9.941], [-0.063, 5.511, 9.986], [-1.558, 2.745, 10.026], [-3.178, 5.544, 10.087], [-4.798, 2.786, 10.125], [3.194, 5.593, 10.121], [-1.627, 8.249, 10.132], [0.032, 3.687, 10.586], [1.51, 6.448, 10.66], [3.155, 3.696, 10.653], [-3.159, 3.689, 10.665], [-6.404, 3.725, 10.69], [-1.58, 0.958, 10.695], [-1.599, 6.4, 10.721], [2.667, 3.725, 12.495], [1.034, 6.286, 12.545], [-2.699, 3.67, 12.566], [1.316, 1.325, 12.606], [0.315, 3.716, 12.651], [-1.239, 1.553, 12.817], [-1.362, 5.756, 12.908], [5.098, 4.728, 13.418], [-4.729, 2.811, 13.632], [2.996, 5.73, 13.852], [-4.07, 5.45, 14.229], [-7.277, 2.659, 14.475], [-2.342, 3.252, 14.98], [0.675, 6.029, 15.114], [-0.757, 1.582, 15.456], [2.282, 4.207, 15.612], [-4.737, 2.808, 16.015], [-1.623, 5.514, 15.614], [1.678, 1.906, 16.103], [4.862, 4.678, 16.033], [-3.297, 1.069, 16.74], [-0.146, 3.877, 16.824], [-3.552, 4.776, 17.066], [-0.526, 7.467, 17.128], [-0.622, 1.268, 17.879], [2.6, 4.057, 17.974], [-2.172, 3.102, 18.234], [0.954, 5.82, 18.174], [1.784, 1.728, 18.515], [4.986, 4.48, 18.524], [-4.597, 2.628, 18.695], [-1.429, 5.418, 18.887], [3.522, 6.213, 19.534], [0.34, 3.356, 19.629], [-4.087, 5.193, 19.816], [-7.174, 2.505, 19.806], [-2.335, 3.232, 20.733], [0.859, 5.955, 20.652], [-0.708, 1.42, 20.836], [2.458, 4.147, 20.959]]}}, {"contact_face": "(001)", "contact_strains_percent": [6.0, 0.6], "area_angstrom2": 70.4, "formula": "Ga72Ge24N72Rh45", "electron_barrier_eV": 1.58, "hole_barrier_eV": 1.58, "interface_energy_J_per_m2": 1.83, "rough_electron_barrier_at_the_opposite_face_eV": 1.14, "k_mesh": [6, 2, 1], "largest_force_eV_per_angstrom": 0.093, "relaxation_settled": true, "thickest_mixed_layer_angstrom": 0.0, "contact_atoms": 69, "contact_atoms_over_3.6_angstrom_from_the_semiconductors": 49, "structure_from_the_learned_potential": {"lattice_angstrom": [[4.783, 2.761, 0.0], [-6.377, 11.045, 0.0], [-3.537, 3.481, 38.07]], "species": ["Rh", "Rh", "Rh", "Ge", "Ge", "Ge", "Rh", "Rh", "Rh", "Rh", "Rh", "Rh", "Ge", "Ge", "Ge", "Rh", "Rh", "Rh", "Ga", "Ga", "Ga", "Ga", "Ga", "Ga", "Ga", "Ga", "N", "N", "N", "N", "N", "N", "N", "N", "Ga", "Ga", "Ga", "Ga", "Ga", "Ga", "Ga", "Ga", "N", "N", "N", "N", "N", "N", "N", "N", "Ga", "Ga", "Ga", "Ga", "Ga", "Ga", "Ga", "Ga", "N", "N", "N", "N", "N", "N", "N", "N", "Ga", "Ga", "Ga", "Ga", "Ga", "Ga", "Ga", "Ga", "N", "N", "N", "N", "N", "N", "N", "N", "Ga", "Ga", "Ga", "Ga", "Ga", "Ga", "Ga", "Ga", "N", "N", "N", "N", "N", "N", "N", "N", "Ga", "Ga", "Ga", "Ga", "Ga", "Ga", "Ga", "Ga", "N", "N", "N", "N", "N", "N", "N", "N", "Ga", "Ga", "Ga", "Ga", "Ga", "Ga", "Ga", "Ga", "N", "N", "N", "N", "N", "N", "N", "N", "Ga", "Ga", "Ga", "Ga", "Ga", "Ga", "Ga", "Ga", "N", "N", "N", "N", "N", "N", "N", "N", "Ga", "Ga", "Ga", "Ga", "Ga", "Ga", "Ga", "Ga", "N", "N", "N", "N", "N", "N", "N", "N", "Ge", "Ge", "Ge", "Rh", "Rh", "Rh", "Rh", "Rh", "Rh", "Ge", "Ge", "Ge", "Rh", "Rh", "Rh", "Rh", "Rh", "Rh", "Ge", "Ge", "Ge", "Rh", "Rh", "Rh", "Rh", "Rh", "Rh", "Ge", "Ge", "Ge", "Rh", "Rh", "Rh", "Rh", "Rh", "Rh", "Ge", "Ge", "Ge", "Rh", "Rh", "Rh", "Rh", "Rh", "Rh", "Ge", "Ge", "Ge", "Rh", "Rh", "Rh"], "cartesian_positions_angstrom": [[-2.978, 7.483, -15.416], [-5.161, 11.184, -15.433], [-0.867, 3.744, -15.434], [-0.702, 6.302, -14.667], [-2.862, 10.047, -14.667], [1.323, 2.607, -14.69], [3.37, 3.784, -14.541], [1.372, 7.539, -14.468], [-0.753, 11.219, -14.467], [-1.23, 8.489, -13.391], [0.834, 4.777, -13.335], [-3.416, 12.136, -13.333], [-1.838, 3.291, -13.22], [-6.038, 10.562, -13.222], [-3.919, 6.938, -13.186], [0.229, 1.964, -12.643], [-3.79, 9.362, -12.542], [-1.754, 5.833, -12.54], [-1.562, 8.297, -10.902], [0.108, 5.437, -10.842], [-3.206, 11.173, -10.843], [1.587, 2.752, -10.714], [-1.518, 2.749, -10.644], [0.029, 0.065, -10.642], [-0.039, 11.034, -10.594], [1.568, 8.25, -10.593], [-3.154, 9.233, -10.16], [-1.547, 6.451, -10.161], [-1.611, 11.995, -10.058], [1.616, 6.408, -10.056], [3.17, 3.668, -10.045], [-0.012, 9.194, -10.04], [0.024, 3.694, -9.976], [-4.756, 11.972, -9.975], [-3.182, 9.217, -8.143], [-1.577, 6.436, -8.143], [-0.011, 9.194, -8.084], [-1.611, 11.97, -8.09], [1.593, 6.421, -8.089], [3.178, 3.672, -8.068], [0.008, 3.685, -8.049], [-4.773, 11.965, -8.049], [-4.778, 8.288, -7.498], [-3.18, 5.519, -7.499], [-1.608, 8.272, -7.499], [-0.007, 5.532, -7.455], [-3.18, 11.029, -7.455], [3.186, 5.516, -7.452], [4.778, 2.757, -7.453], [1.595, 2.758, -7.425], [-4.778, 8.285, -5.521], [-3.183, 11.036, -5.498], [-3.184, 5.524, -5.521], [-1.6, 8.279, -5.521], [-1.596, 2.76, -5.496], [-0.003, 5.53, -5.499], [-0.0, -0.003, -5.496], [1.597, 2.761, -5.481], [-1.589, 11.96, -4.877], [-4.78, 11.959, -4.871], [-0.002, 9.201, -4.893], [-3.188, 9.196, -4.878], [1.593, 6.448, -4.877], [-1.599, 6.445, -4.878], [3.192, 3.682, -4.865], [-0.003, 3.686, -4.871], [-1.594, 11.965, -2.917], [-4.783, 11.965, -2.917], [0.0, 9.204, -2.917], [-3.188, 9.204, -2.917], [1.594, 6.443, -2.917], [-1.594, 6.443, -2.917], [3.188, 3.682, -2.917], [0.0, 3.682, -2.917], [-4.783, 8.284, -2.277], [-3.188, 11.045, -2.277], [-3.188, 5.522, -2.277], [-1.594, 8.284, -2.277], [-1.594, 2.761, -2.277], [0.0, 5.522, -2.277], [0.0, 0.0, -2.277], [1.594, 2.761, -2.277], [-4.783, 8.284, -0.32], [-3.188, 11.045, -0.32], [-3.188, 5.522, -0.32], [-1.594, 8.284, -0.32], [-1.594, 2.761, -0.32], [0.0, 5.522, -0.32], [0.0, 0.0, -0.32], [1.594, 2.761, -0.32], [-1.594, 11.965, 0.32], [-4.783, 11.965, 0.32], [0.0, 9.204, 0.32], [-3.188, 9.204, 0.32], [1.594, 6.443, 0.32], [-1.594, 6.443, 0.32], [3.188, 3.682, 0.32], [0.0, 3.682, 0.32], [-1.594, 11.965, 2.277], [-4.783, 11.965, 2.277], [0.0, 9.204, 2.277], [-3.188, 9.204, 2.277], [1.594, 6.443, 2.277], [-1.594, 6.443, 2.277], [3.188, 3.682, 2.277], [0.0, 3.682, 2.277], [-4.783, 8.284, 2.917], [-3.188, 11.045, 2.917], [-3.188, 5.522, 2.917], [-1.594, 8.284, 2.917], [-1.594, 2.761, 2.917], [0.0, 5.522, 2.917], [0.0, 0.0, 2.917], [1.594, 2.761, 2.917], [-4.781, 8.285, 4.869], [-3.19, 11.046, 4.864], [-3.186, 5.526, 4.868], [-1.592, 8.29, 4.874], [-1.594, 2.766, 4.869], [0.005, 5.525, 4.874], [0.0, 0.002, 4.876], [1.592, 2.762, 4.864], [-1.598, 11.96, 5.502], [-4.777, 11.97, 5.51], [0.005, 9.208, 5.513], [-3.192, 9.21, 5.511], [1.598, 6.449, 5.512], [-1.593, 6.446, 5.5], [3.18, 3.684, 5.501], [0.002, 3.68, 5.51], [-1.598, 6.444, 7.451], [0.001, 3.674, 7.465], [-1.607, 11.952, 7.452], [-3.196, 9.213, 7.466], [-4.768, 11.977, 7.465], [3.167, 3.682, 7.451], [1.609, 6.457, 7.472], [0.016, 9.215, 7.472], [-6.376, 11.049, 8.015], [-1.591, 8.291, 8.064], [0.005, 5.526, 8.064], [-1.587, 2.747, 8.103], [-4.794, 8.302, 8.106], [-3.18, 5.531, 8.124], [1.582, 2.763, 8.145], [-3.195, 11.038, 8.146], [4.756, 2.755, 9.928], [-1.542, 8.287, 10.001], [0.026, 5.571, 10.001], [3.203, 5.453, 10.067], [-0.054, 11.098, 10.07], [-3.158, 5.544, 10.118], [1.598, 2.796, 10.132], [-3.161, 11.034, 10.131], [-1.544, 6.475, 10.659], [0.003, 9.25, 10.629], [1.632, 6.428, 10.629], [3.222, 3.605, 10.694], [-1.648, 12.042, 10.693], [-4.81, 11.952, 10.679], [-0.041, 3.741, 10.708], [-3.16, 9.144, 10.712], [-0.735, 4.215, 12.473], [-3.095, 8.298, 12.475], [-5.153, 11.747, 12.537], [-2.41, 13.295, 12.52], [1.788, 6.01, 12.669], [-0.273, 9.579, 12.672], [-1.288, 6.619, 12.778], [-0.386, 2.191, 13.769], [-4.673, 9.611, 13.776], [2.325, 3.701, 13.835], [-2.006, 11.184, 13.831], [0.611, 7.709, 13.886], [-4.166, 12.323, 14.651], [0.225, 4.849, 14.638], [-2.065, 8.801, 14.64], [2.48, 6.467, 15.288], [0.463, 9.954, 15.292], [-1.786, 13.701, 15.327], [-2.204, 6.09, 15.954], [-4.28, 9.784, 16.145], [-0.042, 2.439, 16.142], [-0.137, 7.279, 16.164], [-2.157, 11.044, 16.302], [2.106, 3.652, 16.309], [-2.679, 8.25, 17.341], [-4.865, 11.913, 17.364], [-0.569, 4.593, 17.337], [-0.545, 9.461, 17.49], [-2.71, 13.158, 17.54], [1.548, 5.839, 17.489], [-3.139, 5.545, 18.228], [-5.234, 9.207, 18.327], [-1.013, 1.898, 18.327], [-0.734, 6.931, 18.939], [-2.864, 10.621, 18.985], [1.393, 3.246, 18.987], [-2.973, 8.116, 19.763], [-5.076, 11.794, 19.787], [-0.83, 4.409, 19.762], [-0.318, 9.622, 19.928], [-2.418, 13.326, 19.939], [1.804, 5.951, 19.928], [-2.442, 5.951, 20.951], [-4.588, 9.631, 21.016], [-0.329, 2.254, 21.017], [0.208, 7.479, 21.164], [-1.917, 11.161, 21.194], [2.333, 3.8, 21.195], [-2.057, 8.659, 21.986], [-4.129, 12.338, 21.985], [0.099, 4.929, 21.987]]}, "structure_relaxed_in_r2scan": {"lattice_angstrom": [[4.783, 2.761, 0.0], [-6.377, 11.045, 0.0], [-3.54, 3.476, 38.088]], "species": ["Rh", "Rh", "Rh", "Ge", "Ge", "Ge", "Rh", "Rh", "Rh", "Rh", "Rh", "Rh", "Ge", "Ge", "Ge", "Rh", "Rh", "Rh", "Ga", "Ga", "Ga", "Ga", "Ga", "Ga", "Ga", "Ga", "N", "N", "N", "N", "N", "N", "N", "N", "Ga", "Ga", "Ga", "Ga", "Ga", "Ga", "Ga", "Ga", "N", "N", "N", "N", "N", "N", "N", "N", "Ga", "Ga", "Ga", "Ga", "Ga", "Ga", "Ga", "Ga", "N", "N", "N", "N", "N", "N", "N", "N", "Ga", "Ga", "Ga", "Ga", "Ga", "Ga", "Ga", "Ga", "N", "N", "N", "N", "N", "N", "N", "N", "Ga", "Ga", "Ga", "Ga", "Ga", "Ga", "Ga", "Ga", "N", "N", "N", "N", "N", "N", "N", "N", "Ga", "Ga", "Ga", "Ga", "Ga", "Ga", "Ga", "Ga", "N", "N", "N", "N", "N", "N", "N", "N", "Ga", "Ga", "Ga", "Ga", "Ga", "Ga", "Ga", "Ga", "N", "N", "N", "N", "N", "N", "N", "N", "Ga", "Ga", "Ga", "Ga", "Ga", "Ga", "Ga", "Ga", "N", "N", "N", "N", "N", "N", "N", "N", "Ga", "Ga", "Ga", "Ga", "Ga", "Ga", "Ga", "Ga", "N", "N", "N", "N", "N", "N", "N", "N", "Ge", "Ge", "Ge", "Rh", "Rh", "Rh", "Rh", "Rh", "Rh", "Ge", "Ge", "Ge", "Rh", "Rh", "Rh", "Rh", "Rh", "Rh", "Ge", "Ge", "Ge", "Rh", "Rh", "Rh", "Rh", "Rh", "Rh", "Ge", "Ge", "Ge", "Rh", "Rh", "Rh", "Rh", "Rh", "Rh", "Ge", "Ge", "Ge", "Rh", "Rh", "Rh", "Rh", "Rh", "Rh", "Ge", "Ge", "Ge", "Rh", "Rh", "Rh"], "cartesian_positions_angstrom": [[-2.96, 7.494, -15.412], [-5.149, 11.188, -15.449], [-0.856, 3.752, -15.449], [-0.722, 6.285, -14.67], [-2.888, 10.036, -14.671], [1.329, 2.607, -14.665], [3.381, 3.792, -14.585], [1.353, 7.523, -14.497], [-0.779, 11.215, -14.496], [-1.236, 8.489, -13.417], [0.839, 4.767, -13.322], [-3.421, 12.148, -13.323], [-1.839, 3.295, -13.261], [-6.036, 10.564, -13.26], [-3.93, 6.934, -13.226], [0.208, 1.96, -12.645], [-3.817, 9.355, -12.571], [-1.777, 5.821, -12.571], [-1.569, 8.298, -10.92], [0.086, 5.449, -10.849], [-3.209, 11.156, -10.85], [1.586, 2.756, -10.742], [-1.517, 2.76, -10.653], [0.038, 0.067, -10.652], [-0.025, 11.049, -10.603], [1.585, 8.259, -10.603], [-3.149, 9.239, -10.132], [-1.544, 6.459, -10.132], [-1.611, 12.0, -10.067], [1.616, 6.411, -10.067], [3.173, 3.672, -10.055], [-0.006, 9.2, -10.062], [0.028, 3.7, -9.976], [-4.752, 11.98, -9.976], [-3.182, 9.22, -8.143], [-1.577, 6.441, -8.143], [-0.009, 9.198, -8.103], [-1.611, 11.973, -8.101], [1.593, 6.424, -8.101], [3.178, 3.675, -8.083], [0.008, 3.686, -8.056], [-4.774, 11.97, -8.056], [-4.78, 8.291, -7.495], [-3.181, 5.521, -7.495], [-1.605, 8.277, -7.494], [-0.005, 5.535, -7.452], [-3.18, 11.034, -7.452], [3.186, 5.517, -7.453], [4.777, 2.761, -7.453], [1.598, 2.763, -7.425], [-4.78, 8.285, -5.524], [-3.183, 11.038, -5.5], [-3.186, 5.523, -5.524], [-1.599, 8.281, -5.523], [-1.597, 2.76, -5.499], [-0.004, 5.53, -5.5], [-0.002, -0.002, -5.499], [1.597, 2.762, -5.484], [-1.589, 11.962, -4.874], [-4.779, 11.96, -4.87], [-0.002, 9.203, -4.89], [-3.188, 9.198, -4.877], [1.594, 6.449, -4.874], [-1.6, 6.446, -4.877], [3.192, 3.684, -4.864], [-0.002, 3.687, -4.87], [-1.594, 11.965, -2.917], [-4.783, 11.965, -2.917], [0.0, 9.204, -2.917], [-3.188, 9.204, -2.917], [1.594, 6.443, -2.917], [-1.594, 6.443, -2.917], [3.188, 3.682, -2.917], [0.0, 3.682, -2.917], [-4.783, 8.284, -2.277], [-3.188, 11.045, -2.277], [-3.188, 5.522, -2.277], [-1.594, 8.284, -2.277], [-1.594, 2.761, -2.277], [0.0, 5.522, -2.277], [0.0, 0.0, -2.277], [1.594, 2.761, -2.277], [-4.783, 8.284, -0.32], [-3.188, 11.045, -0.32], [-3.188, 5.522, -0.32], [-1.594, 8.284, -0.32], [-1.594, 2.761, -0.32], [0.0, 5.522, -0.32], [0.0, 0.0, -0.32], [1.594, 2.761, -0.32], [-1.594, 11.965, 0.32], [-4.783, 11.965, 0.32], [0.0, 9.204, 0.32], [-3.188, 9.204, 0.32], [1.594, 6.443, 0.32], [-1.594, 6.443, 0.32], [3.188, 3.682, 0.32], [0.0, 3.682, 0.32], [-1.594, 11.965, 2.277], [-4.783, 11.965, 2.277], [0.0, 9.204, 2.277], [-3.188, 9.204, 2.277], [1.594, 6.443, 2.277], [-1.594, 6.443, 2.277], [3.188, 3.682, 2.277], [0.0, 3.682, 2.277], [-4.783, 8.284, 2.917], [-3.188, 11.045, 2.917], [-3.188, 5.522, 2.917], [-1.594, 8.284, 2.917], [-1.594, 2.761, 2.917], [0.0, 5.522, 2.917], [0.0, 0.0, 2.917], [1.594, 2.761, 2.917], [-4.784, 8.282, 4.87], [-3.192, 11.042, 4.864], [-3.189, 5.522, 4.869], [-1.594, 8.287, 4.875], [-1.597, 2.762, 4.87], [0.003, 5.522, 4.875], [-0.002, -0.001, 4.876], [1.59, 2.76, 4.864], [-1.6, 11.958, 5.5], [-4.778, 11.968, 5.508], [0.004, 9.207, 5.512], [-3.192, 9.206, 5.509], [1.598, 6.446, 5.512], [-1.595, 6.443, 5.498], [3.179, 3.68, 5.5], [-0.0, 3.678, 5.508], [-1.601, 6.44, 7.449], [-0.004, 3.671, 7.464], [-1.609, 11.95, 7.449], [-3.2, 9.207, 7.464], [-4.773, 11.972, 7.461], [3.167, 3.677, 7.449], [1.607, 6.452, 7.472], [0.013, 9.212, 7.472], [-6.377, 11.045, 8.016], [-1.594, 8.286, 8.064], [0.002, 5.522, 8.064], [-1.588, 2.739, 8.104], [-4.799, 8.301, 8.105], [-3.182, 5.527, 8.124], [1.579, 2.759, 8.14], [-3.198, 11.034, 8.141], [4.755, 2.747, 9.932], [-1.545, 8.278, 10.004], [0.019, 5.569, 10.004], [3.192, 5.448, 10.071], [-0.063, 11.086, 10.072], [-3.166, 5.536, 10.122], [1.585, 2.789, 10.123], [-3.17, 11.024, 10.123], [-1.548, 6.47, 10.677], [-0.004, 9.246, 10.636], [1.628, 6.419, 10.635], [3.213, 3.592, 10.693], [-1.66, 12.034, 10.694], [-4.814, 11.947, 10.676], [-0.053, 3.737, 10.706], [-3.167, 9.132, 10.707], [-0.708, 4.187, 12.481], [-3.103, 8.338, 12.481], [-5.15, 11.752, 12.539], [-2.41, 13.321, 12.488], [1.784, 6.021, 12.683], [-0.268, 9.579, 12.685], [-1.311, 6.605, 12.794], [-0.404, 2.159, 13.796], [-4.707, 9.611, 13.798], [2.324, 3.679, 13.873], [-2.027, 11.209, 13.872], [0.586, 7.699, 13.916], [-4.164, 12.32, 14.644], [0.251, 4.811, 14.616], [-2.083, 8.851, 14.617], [2.502, 6.507, 15.309], [0.512, 9.951, 15.311], [-1.791, 13.691, 15.35], [-2.185, 6.097, 15.976], [-4.283, 9.78, 16.162], [-0.045, 2.438, 16.161], [-0.141, 7.278, 16.191], [-2.14, 11.026, 16.34], [2.102, 3.674, 16.34], [-2.654, 8.276, 17.355], [-4.89, 11.898, 17.378], [-0.533, 4.602, 17.354], [-0.512, 9.47, 17.476], [-2.732, 13.147, 17.538], [1.572, 5.862, 17.475], [-3.13, 5.552, 18.231], [-5.245, 9.196, 18.336], [-1.032, 1.897, 18.334], [-0.739, 6.932, 18.963], [-2.872, 10.639, 18.997], [1.404, 3.231, 18.998], [-2.952, 8.116, 19.779], [-5.046, 11.81, 19.806], [-0.82, 4.426, 19.778], [-0.306, 9.633, 19.916], [-2.378, 13.35, 19.928], [1.818, 5.958, 19.915], [-2.43, 5.956, 20.976], [-4.589, 9.62, 21.006], [-0.339, 2.255, 21.006], [0.224, 7.488, 21.154], [-1.916, 11.168, 21.196], [2.34, 3.796, 21.197], [-2.04, 8.678, 21.983], [-4.098, 12.357, 21.961], [0.122, 4.933, 21.982]]}}], "notes_on_the_results": {"notes": ["the search could add or remove atoms at the chemical potentials given, as if from a reservoir, and the interface energy includes what that gained; had the two crystals been their only source, with pure elements left over, the same cells would give 2.05 J/m², or less if those elements reacted in turn"]}, "run_times": ["structure search with the learned potential PET-MAD, 2 runs (181 to 213 atoms): 1,001 to 1,505 s each on 16 vCPUs (AMD EPYC).", "r²SCAN relaxation in our DFT code, 2 runs (181 to 213 atoms): 467 to 475 s each on 16 vCPUs (Intel Xeon).", "r²SCAN single point in our DFT code (181 atoms): 1,263 s on 16 vCPUs (Intel Xeon).", "r²SCAN single point in our DFT code (213 atoms): 261 s on 60 vCPUs (Intel Xeon)."]}